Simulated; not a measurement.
{"formula": "NdMnO3", "space_group": "Pnma", "property": "orbital make-up of the electronic states", "method": {"name": "r²SCAN+U (U = 1.7 eV on Mn), with Löwdin's projections of the states", "program": "our DFT code", "known_error": "In our tests on eleven compounds of Cr to Ni, VASP's U, which acts on other orbitals than our DFT code's, gave the d states 1 to 9 points more of the valence edge, in one made the lowest empty state another band's, and moved the d states' centre up by up to 0.4 eV and the anion's p down by up to 0.6 in the five where those were compared, while another choice of orbitals often changes a share by 10 to 60% of itself."}, "notes": ["Our DFT code projects the states on free atoms' orbitals, made orthogonal by Löwdin's method, and our own script averages over energy, so counts and shares are approximate.", "A shell's centre is the mean energy of the middle 80% of its filled states, over all its element's atoms, and its marks are the means around their 10% and 90% points. Its count includes its share of the bonds, so a formally empty shell has one too.", "What a shell has below the lowest energy that is counted, as in the 2s bands of N, O and F, is left out, so its count can be short.", "Energies are from the valence-band top, and states are counted down to −12 eV. A shell may have gaps between its marks, so its centre is a mean and needn't be a level. Weight in a distant band can pull a mark far out, and the centre too.", "The U lowers the filled states of the shell that it acts on and raises the empty ones, so these figures depend on its size.", "The shares of the highest filled and the lowest empty state are means over any states that are degenerate with them. Those within 0.3 eV can differ, since a flatter band nearby can outweigh that state.", "The rest of the states lies in shells that aren't named, such as most elements' outer s, or in no orbital, as between the atoms. Most metals' empty p shells aren't projected on, so their neighbours' counts and shares take in part of that weight.", "The d shell of Nd is wide enough to take in part of the neighbours' states, so its weight in the filled states can be too high.", "The remaining notes are on the crystal's structure and ground state.", "Nd is calculated as trivalent, with its 4f electrons held in the core, so their moment and levels are left out. Its PAW file is pslibrary's, regenerated with an added f projector that was set by agreement with VASP.", "In our tests on oxides, the gap in r²SCAN with a U missed measured ones by 0.5 eV on average, and was about as often too wide as too narrow.", "r²SCAN+U can choose the wrong magnetic order, or give one to a crystal that really has none."], "caution": "The crystal's structure or ground state is in some doubt; see the notes after the results.", "values": {"filled_shells": {"Nd 5d": {"electrons_per_atom": 1.2, "centre_eV": -4.21, "lower_mark_eV": -6.0, "upper_mark_eV": -2.4}, "Mn 3d": {"electrons_per_atom": 4.9, "centre_eV": -4.24, "lower_mark_eV": -6.2, "upper_mark_eV": -1.6}, "O 2p": {"electrons_per_atom": 5.0, "centre_eV": -3.73, "lower_mark_eV": -5.9, "upper_mark_eV": -2.0}}, "shares_within_0.3_eV_of_the_valence_band_top_percent": {"O 2p": 50, "Mn 3d": 42, "Nd 5d": 1, "the rest": 6}, "shares_within_0.3_eV_of_the_conduction_band_bottom_percent": {"Mn 3d": 59, "O 2p": 27, "Nd 5d": 3, "the rest": 11}, "shares_of_the_highest_filled_state_percent": {"O 2p": 50, "Mn 3d": 42, "Nd 5d": 1, "the rest": 7}, "shares_of_the_lowest_empty_state_percent": {"Mn 3d": 62, "O 2p": 23, "Nd 5d": 3, "the rest": 12}, "other_spins_edge_below_the_valence_band_top_eV": 1.8, "other_spins_edge_above_the_conduction_band_bottom_eV": 2.07, "top_and_bottom_have_opposite_spins": false}, "structure": {"cell": {"a": 5.852, "b": 7.595, "c": 5.435}, "sites": [["Nd", "4c", 0.0709, 0.25, 0.4853], ["Mn", "4a", 0, 0, 0], ["O", "4c", 0.4769, 0.25, 0.5907], ["O", "8d", 0.1838, 0.5456, 0.7145]], "relaxed_in": "r²SCAN+U (U = 1.7 eV on Mn)", "starting_structure": "a calculated one from the Materials Project"}, "ground_state": {"method": "r²SCAN+U", "program": "our DFT code", "energy_above_hull_meV_per_atom": 0, "magnetic_order_without_4f_moments": "ferromagnetic"}, "notes_on_the_results": {"notes": ["The remaining notes are on the crystal's structure and ground state.", "The crystal's relaxation began in space group P2_1/c with 20 atoms in the primitive cell, and ended within 0.03 Å of the higher symmetry of space group Pnma.", "The gap depends on the magnetic order: on the k-points of the final runs in r²SCAN+U, an order with opposed spins at +5.6 meV per Mn has a gap about 1.1 eV wider than the given order's.", "The electrons with a U may settle in several states, and this is the lowest that a search found in this cell."]}, "run_times": {"this_property": ["Our DFT code, r²SCAN+U single point with density of states (20 atoms, 120 k-points, 800-point k-mesh for the density of states, spin-polarised): 64 s on 16 vCPUs (AMD EPYC)."]}}